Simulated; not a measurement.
{"formula": "Ca3SbP", "space_group": "Pnma", "property": "dielectric response", "method": {"name": "r²SCAN perturbation theory for the field, and r²SCAN+rVV10 finite displacements for the vibrations, at 0 K", "program": "dft", "known_error": "In our tests against measurements, in r²SCAN, electronic permittivities of main-group and closed-shell compounds were typically 4% too high (65 crystals), and static ones under 20 were 4% off (85, mostly measured at room temperature)."}, "notes": ["In our tests on crystals that have gaps under 1.5 eV and no Pb or Bi, the electronic permittivity was up to 40% off.", "The indices and the reflectance, at normal incidence, hold well below the gap and above the vibrations, and the polarisability is by Clausius and Mossotti's relation. A single permittivity is a mean over directions, and the single index and the reflectance follow from the mean electronic permittivity. The principal indices are listed lowest first, and the birefringence is their spread.", "Tensors have x along a and y in the plane of a and b, and a Born tensor is that of the atom at its site's listed position, with a row for each direction of the field. An element's sites are numbered in the structure's order.", "The listed frequencies are harmonic, at Γ and transverse, with each degenerate set given once. Stability away from Γ wasn't calculated.", "The values leave out spin–orbit coupling.", "The remaining notes are on the crystal's structure and ground state.", "The gap in r²SCAN+rVV10 is typically 20 to 30% too narrow, by our tests."], "caution": "Some of these results are doubtful; see the notes after them.", "values": {"static_permittivity": 19.0, "electronic_permittivity": 7.7, "ionic_permittivity": 11.3, "refractive_index": 2.77, "principal_refractive_indices": [2.748, 2.767, 2.81], "birefringence": 0.062, "reflectance_below_the_gap": 0.221, "electronic_polarisability_Å3_per_formula_unit": 25.0, "static_permittivity_tensor": [[16.3, 0, 0], [0, 24.5, 0], [0, 0, 16.1]], "electronic_permittivity_tensor": [[7.9, 0, 0], [0, 7.65, 0], [0, 0, 7.55]], "born_charges_e": [{"site": "Ca1", "mean": 2.09, "tensor": [[2.0, 0, -0.34], [0, 2.24, 0], [-0.32, 0, 2.04]]}, {"site": "Ca2", "mean": 2.18, "tensor": [[2.3, 0.02, -0.09], [-0.02, 2.09, 0.34], [-0.07, 0.3, 2.15]]}, {"site": "Sb", "mean": -3.1, "tensor": [[-3.18, 0, -0.08], [0, -3.09, 0], [0.1, 0, -3.04]]}, {"site": "P", "mean": -3.35, "tensor": [[-3.42, -0.13, 0.24], [-0.29, -3.33, -0.18], [-0.21, 0.3, -3.31]]}], "infrared_active_frequencies_cm-1": [62, 68, 72, 92, 107, 109, 117, 118, 132, 140, 145, 166, 171, 173, 175, 179, 257, 265, 266, 285, 287, 288, 293, 309, 314], "permittivity_that_each_adds": [4.2, 0.75, 0.02, 1.58, 0.29, 0.57, 0.05, 0.0, 0.01, 0.14, 0.06, 0.42, 0.0, 0.59, 0.75, 0.0, 0.01, 0.07, 0.06, 0.06, 0.46, 0.1, 0.54, 0.14, 0.39], "other_optical_frequencies_cm-1": [42, 63, 68, 69, 72, 72, 81, 83, 99, 106, 106, 110, 113, 117, 120, 147, 154, 164, 173, 173, 179, 189, 202, 204, 209, 213, 245, 262, 263, 272, 293, 311], "highest_polar_longitudinal_frequency_cm-1": 345}, "structure": {"cell": {"a": 7.785, "b": 10.532, "c": 7.404}, "sites": [["Ca", "4c", 0.047, 0.25, 0.1109], ["Ca", "8d", 0.1965, 0.056, 0.6935], ["Sb", "4c", 0.4332, 0.25, 0.9813], ["P", "4a", 0, 0, 0]], "relaxed_in": "r²SCAN+rVV10", "starting_structure": "a calculated one from the Alexandria database"}, "ground_state": {"method": "r²SCAN+rVV10", "program": "dft", "energy_above_hull_meV_per_atom": 0, "magnetic_order": "none"}, "notes_on_the_results": {"notes": ["The least direct gap is only 1.47 eV in r²SCAN+rVV10, whose gaps are usually too narrow, so the electronic permittivity and the figures that grow with it may be too large. In our tests r²SCAN's ε∞ was 7% above measurement in GaAs, but 29% in Cu₂O, whose band edge has d states.", "Of the 11.3 that the ions add to the mean permittivity, 4.20 comes from the vibration at 62 cm⁻¹ (kinetic energy 71% Ca and 25% Sb) and 1.58 from that at 92 cm⁻¹ (72% Ca and 26% Sb). The polar vibrations' mean frequency, weighted by what each adds and taken over inverse squares, is 83 cm⁻¹.", "The lowest optical vibration's kinetic energy is 55% Sb and 42% Ca, and the highest one's 61% P and 38% Ca.", "The structure's symmetry forbids piezoelectricity."]}, "run_times": {"this_property": ["r²SCAN+rVV10 finite-difference Γ-point phonons with their ground state (20 atoms, 36 k-points): 4.5 min on 16 vCPUs (Intel Xeon).", "r²SCAN DFPT permittivity and Born charges with their ground state (20 atoms, 36 k-points, further k-points of its own for the field's response): 74 s on 16 vCPUs (AMD EPYC).", "Together these used 92 vCPU-minutes."]}}